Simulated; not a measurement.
{"formula": "Zr6AsSe2", "space_group": "Pnnm", "property": "electric field gradients and quadrupole couplings", "method": {"name": "r²SCAN", "program": "dft", "known_error": "In our tests on 74 crystals, 83 quadrupole couplings of various elements lay typically 10% from the measured ones, and within 25% four times in five, though small ones can be far off."}, "notes": ["The gradients are for atoms at rest. Vzz is the tensor's principal value of largest size. A coupling is the size of eQVzz/h, for the isotope's tabulated quadrupole moment Q (Stone, IAEA, INDC(NDS)-0833, 2021). A site's number counts its element's sites in the structure's order."], "caution": "Some of these results are doubtful; see the notes after them.", "structure": {"cell": {"a": 12.669, "b": 15.658, "c": 3.684}, "sites": [["Zr", "4g", 0.0301, 0.1093, 0], ["Zr", "4g", 0.0864, 0.5782, 0], ["Zr", "4g", 0.3078, 0.7062, 0], ["Zr", "4g", 0.3464, 0.4803, 0], ["Zr", "4g", 0.3813, 0.923, 0], ["Zr", "4g", 0.4115, 0.2434, 0], ["As", "4g", 0.255, 0.0865, 0], ["Se", "4g", 0.0689, 0.2928, 0], ["Se", "4g", 0.1861, 0.8499, 0]], "relaxed_in": "r²SCAN", "starting_structure": "a guess, made by putting other elements into another crystal's structure, and relaxing or resizing it with learned potentials"}, "values": {"sites": {"Zr1": {"Vzz_1e21_V_per_m2": -7.58, "asymmetry": 0.27, "isotope": "91Zr", "quadrupole_coupling_size_MHz": 32.2, "highest_NQR_line_MHz": 9.53}, "Zr2": {"Vzz_1e21_V_per_m2": -6.73, "asymmetry": 0.62, "isotope": "91Zr", "quadrupole_coupling_size_MHz": 28.6, "highest_NQR_line_MHz": 8.08}, "Zr3": {"Vzz_1e21_V_per_m2": -3.57, "asymmetry": 0.78, "isotope": "91Zr", "quadrupole_coupling_size_MHz": 15.2, "highest_NQR_line_MHz": 4.17}, "Zr4": {"Vzz_1e21_V_per_m2": -3.47, "asymmetry": 0.49, "isotope": "91Zr", "quadrupole_coupling_size_MHz": 14.8, "highest_NQR_line_MHz": 4.24}, "Zr5": {"Vzz_1e21_V_per_m2": 5.02, "asymmetry": 0.06, "isotope": "91Zr", "quadrupole_coupling_size_MHz": 21.4, "highest_NQR_line_MHz": 6.4}, "Zr6": {"Vzz_1e21_V_per_m2": -4.18, "asymmetry": 0.13, "isotope": "91Zr", "quadrupole_coupling_size_MHz": 17.8, "highest_NQR_line_MHz": 5.31}, "As": {"Vzz_1e21_V_per_m2": -5.27, "asymmetry": 0.71, "Vzz_axis": "along c", "isotope": "75As", "quadrupole_coupling_size_MHz": 39.7, "highest_NQR_line_MHz": 21.4}, "Se1": {"Vzz_1e21_V_per_m2": -3.1, "asymmetry": 0.94}, "Se2": {"Vzz_1e21_V_per_m2": 2.13, "asymmetry": 0.67}}}, "ground_state": {"method": "r²SCAN", "program": "dft", "energy_above_hull_meV_per_atom": 0, "magnetic_order": "none"}, "notes_on_the_results": {"notes": ["By Löwdin's projections, As's p orbital along the axis of Vzz holds 1.28 electrons, and the two across it 1.27 each on average. These counts move charge from anions to cations, so they compare only between sites with like neighbours, and to about 0.03 electron. In our tests an imbalance of under 0.2 electron followed the gradient poorly.", "At Zr1, Zr2, Zr3, Zr4, Zr5, Zr6, Se1 and Se2, a coarser mesh of k-points may change the gradient by up to a quarter, or by 0.04 × 10²¹ V/m² where it is small.", "Where the asymmetry is near 1, Vzz's sign and axis say little."]}, "run_times": {"this_property": ["r²SCAN single point with electric field gradients, 2 runs (36 atoms): 63 s (84 k-points) and 78 s (144 k-points) on 16 vCPUs (Intel Xeon).", "r²SCAN single point (36 atoms, 120 k-points): 1.8 min on 16 vCPUs (Intel Xeon).", "Together these used 67 vCPU-minutes."]}}